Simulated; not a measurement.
{"material": "amorphous Si₅₈Al₃₃Ti₉ oxide", "nominal_atomic_percent": {"Al": 11.64, "O": 64.73, "Si": 20.46, "Ti": 3.17}, "how_its_cells_were_made": "The learned potential PET-MAD-S 1.6 cooled 6 melts of about 102 atoms (starting temperature 4000 to 4300 K) at 88 to 95 K/ps, with its pressure corrected to DFT's, to 45% of their starting temperature, and then to 300 K in a few ps. VASP, in r²SCAN+rVV10 without spin, then relaxed each glass's atoms and volume at 0 K. Springs kept the hot anions from pairing. So fast a quench leaves more disorder than a real glass has, and the composition may really crystallise or unmix.", "cell": "Number 1 of 6. One cell's values scatter about the glass's.", "atoms_in_the_cell": {"Al": 12, "O": 66, "Si": 21, "Ti": 3}, "structure": {"method": "A learned potential's quench, last relaxed in r²SCAN+rVV10 by our DFT code.", "cubic_cell_side_angstrom": 10.999, "positions_angstrom": {"Al": [[4.14, 5.9, 6.82], [8.15, 2.87, 5.63], [1.83, 5.99, 8.29], [9.07, 4.21, 9.42], [7.05, 1.04, 3.82], [10.43, 2.54, 4.19], [6.35, 8.66, 4.94], [10.43, 5.73, 4.01], [7.96, 6.16, 5.15], [4.81, 2.99, 5.78], [4.66, 9.12, 10.85], [6.65, 0.51, 6.45]], "O": [[8.74, 1.85, 4.17], [8.25, 1.41, 6.79], [10.73, 3.63, 9.77], [1.67, 3.07, 0.89], [9.53, 7.69, 1.21], [5.12, 8.73, 6.16], [5.53, 8.75, 3.4], [8.12, 2.8, 9.65], [4.13, 5.79, 0.72], [1.18, 10.88, 4.4], [6.3, 6.7, 4.6], [6.77, 1.36, 0.26], [2.39, 2.6, 8.85], [9.99, 10.54, 5.71], [10.72, 9.52, 9.95], [0.83, 8.61, 5.73], [0.56, 5.15, 7.45], [3.22, 8.29, 0.3], [4.81, 2.94, 7.5], [4.61, 4.83, 5.46], [1.07, 6.1, 4.04], [5.01, 8.42, 9.29], [2.65, 4.28, 2.97], [6.01, 5.98, 9.98], [10.18, 3.23, 5.85], [7.6, 4.46, 5.26], [5.57, 6.44, 7.52], [6.29, 11.0, 2.45], [7.87, 7.91, 5.94], [2.85, 9.68, 7.09], [1.02, 2.25, 3.44], [3.32, 2.27, 5.2], [9.79, 5.81, 5.65], [2.22, 6.12, 9.97], [7.45, 7.76, 8.66], [3.87, 10.68, 4.89], [3.19, 4.86, 7.86], [6.0, 3.9, 0.72], [9.1, 0.48, 10.62], [6.13, 8.85, 0.78], [6.95, 10.57, 4.97], [10.27, 0.39, 8.21], [1.2, 7.94, 8.29], [10.34, 5.25, 1.25], [3.67, 6.54, 3.75], [5.42, 4.74, 3.05], [4.5, 10.89, 0.34], [6.33, 2.05, 5.37], [9.04, 6.78, 3.59], [0.68, 0.92, 10.36], [2.74, 6.97, 6.77], [3.35, 1.69, 2.49], [10.13, 4.06, 3.31], [9.12, 2.66, 1.12], [6.39, 2.36, 2.74], [8.97, 4.54, 7.74], [8.0, 10.1, 7.42], [10.66, 6.93, 10.02], [10.44, 9.01, 3.51], [1.9, 6.51, 1.65], [8.61, 5.51, 10.5], [4.37, 3.81, 9.94], [7.9, 4.64, 2.28], [7.98, 9.1, 2.74], [5.14, 0.15, 7.18], [9.78, 8.27, 7.79]], "Si": [[9.28, 8.17, 2.73], [0.13, 9.76, 4.8], [10.22, 4.67, 6.76], [9.73, 6.39, 0.23], [1.94, 8.38, 6.86], [6.43, 9.33, 2.25], [3.71, 3.45, 8.52], [2.32, 5.88, 3.07], [9.35, 4.1, 1.84], [9.25, 0.13, 7.01], [4.27, 10.07, 6.37], [8.27, 1.85, 10.9], [10.44, 0.1, 9.81], [6.48, 3.89, 2.25], [5.04, 5.79, 4.15], [10.78, 8.2, 9.06], [5.14, 4.93, 10.8], [2.15, 2.87, 2.4], [8.21, 8.45, 7.45], [5.94, 7.19, 8.88], [2.85, 6.74, 0.33]], "Ti": [[2.76, 0.91, 4.22], [5.31, 1.11, 1.25], [1.14, 2.67, 10.19]]}}, "density": {"method": "The volume that VASP's r²SCAN+rVV10 gave after the learned potential's quench.", "known_error": "It was 4% from the measured density (root mean square) in 45 oxide glasses and dense films.", "g_per_cm3": 2.64}, "thermal_conductivity": {"method": "Calculated by the harmonic theory of Allen and Feldman, in r²SCAN+rVV10 without spin, by our plane-wave PAW DFT code. That relaxed the cell's atoms again at its volume, to 0.003 eV/Å, and found its force constants by perturbation theory, at 500 eV and Γ. They were interpolated to 4×4×4 wavevectors, with the long-ranged forces of the Born charges. A mode's diffusivity sums its couplings to the others by the heat flux, and we gave that sum's delta function a Gaussian's standard deviation of 1.4 meV, which is four spacings of the lower half of the modes. The modes have Bose–Einstein statistics, and the structure is frozen at every temperature. Anharmonicity, the long free paths of sound waves, any electrons' heat and a film's interfaces are left out.", "known_error": "It usually reads low, and it failed its check on films. For about 55 bulk oxide glasses at room temperature, it gave a median 0.8 of the measured value, and 0.65 to 1.1 for eight in ten. About a quarter of those were measured as diffusivities, which we multiplied by our own heat capacities. For 19 oxide and nitride films the median was 0.8 too, but that range was 0.5 to 1.6, and it predicted the changes between one laboratory's films no better than assuming none. In–Zn and In–Ga–Zn oxides read 0.45 to 0.75, and no oxide of Hf or Zr could be checked. Other temperatures are nearly unchecked, and the cold values can be much lower still, as Si₃N₄'s was at 100 K.", "at_300_k_w_per_m_k": 0.968, "along_x_y_and_z_at_300_k_w_per_m_k": [0.928, 0.971, 1.01], "by_temperature_w_per_m_k": {"100 K": 0.456, "150 K": 0.653, "200 K": 0.792, "250 K": 0.893, "300 K": 0.968, "400 K": 1.07, "500 K": 1.13, "600 K": 1.18}}, "dielectric_response": {"method": "Perturbation theory in r²SCAN+rVV10 by our DFT code, on a shifted 2×2×2 mesh, with the ions' part from the harmonic modes at Γ. One soft mode can dominate that part in a cell.", "known_error": "These weren't themselves checked against measurements. In 356 oxide cells both constants were a median 2% above those of a method in VASP, whose static constant erred by about 25% against measured oxides. That one was 1.6 to 1.8 times too high for five of nine films with much La or Zr, and only 0.4 to 0.6 of the four highest measured constants, those of Nb₂O₅, SrTa₂O₆, LaLuO₃ and a bismuth borate.", "electronic_dielectric_constant": 2.55, "static_dielectric_constant": 6.02, "mean_born_charges_e": {"Al": 2.81, "O": -1.73, "Si": 3.29, "Ti": 3.72}}, "run_times": ["r²SCAN+rVV10 relaxation, perturbation theory with a field and Allen–Feldman sums in our DFT code (102 atoms): 407 s on 16 vCPUs (AMD EPYC)."]}